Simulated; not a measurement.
{"step": "MoCp2Cl2* → Mo(cyclo[CCHCHCHCH])CpCl2* + H*", "covered_by": "C2H5*, 6 in the cell, or 3.4 a nm²", "abbreviations": {"Cp": "cyclopentadienyl, C5H5"}, "face": "Mo(110)", "about": "Part of a network of reactions for the thermal atomic layer deposition of Mo on itself. The slab was cut from the crystal at rev-vdW-DF2's lattice (a = 3.149 Å), and is 6.7 Å thick, with its lowest 50% of atoms held. In rev-vdW-DF2's tests of this slab with Cl, CO and an adatom, a finer k-mesh than the energies' moved an energy of adsorption by up to 0.03 eV (1.5%), a wider cell (where the site was the same) by 0.02 eV (0.8%), and more held layers by 0.02 eV (0.9%), where the percentages are of those energies' mean size. ", "method": "Plane-wave PAW DFT in our DFT code. rev-vdW-DF2 made the structures and vibrations, from starts that learned potentials proposed, and r²SCAN+rVV10, optB88-vdW and RPBE are single points on those structures. optB88-vdW is close kin to rev-vdW-DF2, so their agreement shows little. RPBE has no dispersion, so it binds large fragments too weakly, to the slab and to each other. A star marks what is adsorbed. Energies are electronic, with no zero-point energy unless they say so. PET-MAD ran with D3 dispersion. The slab is Mo100, with its lowest 50 atoms held, in a cell of 1.75 nm² by 27.5 Å, with a dipole correction. Its k-mesh is 2×2 shifted for structures and 3×3 for energies, which are extrapolated from a Gaussian smearing of 0.2 eV. Each energy had a search for lower electronic states. rev-vdW-DF2's also tested for a magnet, and the other methods have spin only where it found one. In a bond or a structure the slab's atoms are marked (s) and the layer's (l), and z is from the slab's highest atom under the layer alone. Atoms count as bonded within 1.22 times the sum of their covalent radii plus 0.1 Å, and hollows of different stacking aren't told apart. Wavenumbers are with the slab held still, so by the reduced mass the stretch of a bond to one of its atoms is too low, by up to about half where that atom is much the lighter. The layer is held still too, so the stretch of a heavy atom's bond to one of its light atoms can be several times too low. The layer's copies are spectators, and whatever the equation names is added to them. Every structure has that same count, which stay whole on the slab but are arranged anew, and its energy is taken against the layer alone, as its own search arranged it, which needn't be the lowest way. What is added can squeeze the spectators into the rest of a small cell, which can cost more than on a wide face at this coverage. Only a metal atom that is added, bare or in a complex, may bond to spectators, and not if one of its ligands is their like. Any other bond to one counts as another species, and so as another step. Whether such a layer would form, or last at a process's temperature, isn't tested here. Each reactant and product is at its lowest found, in a cell of its own with the whole layer. But MoCp2Cl2* was sought by landing the free molecule, so a lower form may lie behind a barrier. A path may pass through such a form, and the values still count from the given one.", "the_layer_alone_in_rev-vdW-DF2": {"copies_by_their_bonds": {"C to 1 Mo; C to 3 Mo; H to 1 Mo": 3, "C to 1 Mo; C to 3 Mo; H to 1 Mo (×2)": 2, "C to 1 Mo; C to 3 Mo; H to 1 Mo (×3)": 1}}, "search": "The learned potential PET-MAD began 18 scans and 40 guesses with the bonds half made, tried tops in 112 further arrangements of the spectators, and refined the lowest. DFT tried 3 of its lowest paths, and a lower one may exist. Moves between sites, of the spectators too, are taken to be faster than the step.", "known_errors": ["Against 15 barriers of small molecules on Ru, Rh, Ir and NiAl, derived from measurements (three are those of functionals that match molecular beams, one of them RPBE), the mean absolute error was 0.41 eV (46% of the mean size) in rev-vdW-DF2, 0.50 (55%) in r²SCAN+rVV10, 0.35 (39%) in optB88-vdW and 0.16 (18%) in RPBE. On average rev-vdW-DF2 put the 7 from the gas 0.56 eV (77%) too low, the 5 splittings on the surface 0.29 eV (31%) too low and the 3 recombinations 0.28 eV (22%) too high. In rev-vdW-DF2, 29 differences between them of over 0.2 eV (0.87 on average) were 58% off, and 86% had the right sign. So rev-vdW-DF2 missed our pass mark (0.2 eV and 25%, with differences under 50% off and 85% right in sign). RPBE met it. Trends between faces are barely tested. No measured case had a halogen, a precursor or a large ligand, or was on Mo or a silicide.", "In all 26 whole reactions that were checked against tabulated enthalpies (of metal halides, carbonyls and RuO₄), all four methods put the way from the gaseous precursor to the film too far uphill, by a mean 1.6 to 1.9 eV a molecule (47% to 57% of the mean size). Their spread doesn't show this error, and how it's shared among the steps is unknown.", "That check is of clean faces. Among spectators only two values were checked, water's binding among O on Ru and CO's barrier to burning among O on Rh (with 0.44 of a layer, against the measured 0.5), and the mean absolute error was 0.18 eV (20% of the mean size) in rev-vdW-DF2, 0.33 (37%) in r²SCAN+rVV10, 0.18 (21%) in optB88-vdW and 0.27 (30%) in RPBE. These are too few for a pass.", "A lower arrangement may exist. A fragment that is no step's reactant has seldom had such a start.", "Of 161 random states and tops on covered faces, a search twice as long from another seed found one lower by over 0.1 eV for 29 (18%), by 1.12 eV at most, and only a higher one for 25. It found one for 1 of the 2 that had none.", "In 14 random cases with no spin in the narrower cells, VASP's r²SCAN+rVV10 gave the saddles' heights over their two ends within 0.008 eV of this program's on average (1.0% of their mean size), and 0.04 eV at worst."], "outcome": "The top is a saddle that was converged on DFT's forces, with a negative curvature along its mode. DFT relaxations from its two sides gave the structures before and after it. Those could stop at 0.05 eV/Å, so either may be a shelf and no true minimum.", "top_above_the_reactants_eV": {"covered": {"rev-vdW-DF2": 0.01, "optB88-vdW": 0.0}, "clean": {"rev-vdW-DF2": 0.02, "r²SCAN+rVV10": 0.02, "optB88-vdW": 0.03, "RPBE": 0.03}}, "top_above_the_free_molecule_eV": {"covered": {"rev-vdW-DF2": -2.34, "r²SCAN+rVV10": -2.58, "optB88-vdW": -2.38, "RPBE": 0.52, "range": "3.10 eV, 159% of their mean size (0.24 eV without RPBE)", "signs": "differ, but only by RPBE's"}, "clean": {"rev-vdW-DF2": -3.26, "r²SCAN+rVV10": -3.59, "optB88-vdW": -3.06, "RPBE": -0.89}}, "rise_of_the_top_from_the_clean_face_eV": {"rev-vdW-DF2": 0.92, "r²SCAN+rVV10": 1.0, "optB88-vdW": 0.68, "RPBE": 1.42, "range": "0.74 eV, 74% of their mean size (0.32 eV without RPBE)", "signs": "agree"}, "rates": {"about": "By transition-state theory, at kT/h over the highest in free energy of the top and the two sides, with no tunnelling, diffusion or count of equivalent paths. Where two fragments meet, a constant is per site, and is to be multiplied by both coverages. The adsorbate's atoms vibrate harmonically on a rigid slab, with imaginary modes and those under 50 cm⁻¹ raised to that, which understates the entropy of what is loosely bound. They leave out the layer's own vibrations and the entropy of its arrangements. The products apart have no energy here, so no rise to them is counted.", "°C": [200, 300, 400], "forward": {"rev-vdW-DF2_zero_point_change_to_the_top_eV": -0.13, "rev-vdW-DF2_prefactor_over_the_top_at_300_°C_per_s": "1.7e+12", "log10_rate_constant_per_s": {"rev-vdW-DF2": [13.0, 13.1, 13.1], "r²SCAN+rVV10": [11.6, 11.8, 11.9], "optB88-vdW": [13.0, 13.1, 13.1], "RPBE": [8.7, 9.3, 9.8], "range": [4.3, 3.8, 3.3], "range_without_RPBE": [1.4, 1.3, 1.2]}}, "from_the_gas": {"about": "Of an ideal gas that is trapped at every collision, and then either leaves or takes this step, on 15 sites a nm². It assumes a free way to where the path begins, which may be a ready hole in the layer, so the real chance may be orders of magnitude lower.", "collisions_per_site_and_s_at_10_Pa": [4700.0, 4300.0, 3900.0], "log10_chance_per_collision_if_the_way_in_is_free": {"rev-vdW-DF2": [0.0, 0.0, 0.0], "r²SCAN+rVV10": [0.0, 0.0, 0.0], "optB88-vdW": [0.0, 0.0, 0.0], "RPBE": [-8.4, -7.7, -7.2], "range": [8.4, 7.7, 7.2], "range_without_RPBE": [0.0, 0.0, 0.0]}}}, "in_rev-vdW-DF2": {"apart": {"MoCp2Cl2*": "C to 2 Mo (×4); C to 1 Mo; H to 1 Mo; Cl to 1 Mo"}, "along_the_path": {"before": {"eV_against_the_top_on_the_structures_mesh": -0.04, "parting_C20–H21_Å": 1.19, "bonded": "Mo to 1 Mo; C to 3 Mo; C to 1 Mo (×3); C to 2 Mo; H to 1 Mo; Cl to 1 Mo; Cl to 2 Mo"}, "top": {"eV_against_the_top_on_the_structures_mesh": 0.0, "parting_C20–H21_Å": 1.36, "bonded": "Mo to 2 Mo; C to 3 Mo; C to 1 Mo (×3); C to 2 Mo; H to 1 Mo; Cl to 1 Mo; Cl to 2 Mo"}, "after": {"eV_against_the_top_on_the_structures_mesh": -2.1, "parting_C20–H21_Å": 2.65, "bonded": "Mo to 3 Mo; C to 2 Mo (×3); C to 1 Mo (×2); H to 2 Mo; Cl to 3 Mo; Cl to 2 Mo"}}, "at_the_top": {"bonds_to_the_slab_Å": {"Mo1–Mo(s)": [3.28, 3.45], "C12–Mo(s)": [2.35, 2.41, 2.65], "C14–Mo(s)": [2.21], "C16–Mo(s)": [2.67, 2.7], "C18–Mo(s)": [2.35], "C20–Mo(s)": [2.19], "H21–Mo(s)": [1.81], "Cl22–Mo(s)": [2.5], "Cl23–Mo(s)": [2.54, 2.69]}, "own_bonds_Å": {"Mo1–C2": 2.18, "Mo1–C4": 2.23, "C2–C4": 1.45, "Mo1–C6": 2.35, "C4–C6": 1.44, "Mo1–C8": 2.35, "C6–C8": 1.41, "Mo1–C10": 2.25, "C2–C10": 1.44, "C8–C10": 1.43, "Mo1–C12": 2.41, "Mo1–H13": 2.0, "C12–H13": 1.18, "C12–C14": 1.49, "C14–C16": 1.44, "C16–C18": 1.43, "Mo1–C20": 2.1, "C12–C20": 1.56, "C18–C20": 1.48, "C20–H21": 1.36, "Mo1–Cl22": 2.57, "Mo1–Cl23": 2.55}, "bader_charge_e": -1.8, "bader_charges_e": {"Mo1": 1.23, "C2": -0.14, "C4": -0.16, "C6": -0.11, "C8": -0.1, "C10": -0.13, "C12": -0.44, "C14": -0.2, "C16": -0.15, "C18": -0.19, "C20": -0.42, "Cl22": -0.63, "Cl23": -0.65}, "work_function_eV": {"the_layer_alone": 3.22, "with_it": 3.18}, "wavenumbers_cm-1": "634i 47 60 62 81 100 113 127 137 148 190 199 204 220 234 267 333 364 374 376 390 444 546 570 578 584 608 662 677 708 763 769 771 780 806 810 813 822 848 855 898 966 976 982 991 1031 1037 1052 1078 1094 1201 1235 1236 1303 1315 1341 1344 1395 1416 1609 2225 3061 3074 3122 3130 3137 3142 3151 3167", "to_the_nearest_spectators_Å": ["H17–H(l) 1.97", "H21–H(l) 2.03", "H15–H(l) 2.37"], "structure_Å": "Mo1 0.00 0.00 3.04; C2 0.26 1.37 4.71; H3 0.43 2.43 4.55; C4 1.28 0.35 4.83; H5 2.36 0.50 4.82; C6 0.61 -0.88 5.12; H7 1.08 -1.86 5.22; C8 -0.78 -0.64 5.16; H9 -1.55 -1.41 5.29; C10 -1.03 0.74 4.90; H11 -2.00 1.23 4.90; C12 0.84 1.84 1.72; H13 1.52 1.02 2.23; C14 1.21 3.23 2.10; H15 2.14 3.47 2.62; C16 -0.01 3.97 2.28; H17 -0.04 4.98 2.68; C18 -1.15 3.11 2.25; H19 -2.08 3.35 2.78; C20 -0.67 1.73 2.06; H21 -1.69 1.16 1.35; Cl22 -1.97 -1.54 2.45; Cl23 1.60 -1.76 2.12; Mo(s) 0.39 -1.41 -0.08; Mo(s) -0.52 1.05 -0.03; Mo(s) 2.21 1.14 -0.14; Mo(s) 1.28 3.77 -0.05; Mo(s) -1.44 3.74 0.01; Mo(s) -2.36 -1.49 -0.02; Mo(s) 3.10 -1.47 -0.10; H(l) 1.22 6.45 3.08; H(l) -3.60 0.81 1.96; H(l) 4.41 3.72 1.98"}}, "notes": ["Past the top further bonds part, to give MoH(cyclo[CCHCHCHCH])CpCl* + Cl*, so the path doesn't end at the equation's products."], "doubts": ["The barrier to getting through the layer from the gas has no estimate here, and may be what limits this step.", "Some of these results are doubtful; see the notes after them."], "notes_on_the_results": {"doubts": ["In rev-vdW-DF2 1 of 6 starts of MoCp2Cl2* didn't stay as they were. The lowest of those became MoH(cyclo[CCHCHCHCH])CpCl* + Cl*, 1.99 eV below the given state, which may be short-lived.", "On PET-MAD 6 of 56 starts of MoCp2Cl2* broke up, so it may split where it reaches the slab, as most of those starts put it in a ready hole in the layer. Its state is only the lowest that stayed whole.", "In rev-vdW-DF2 1 of 5 starts of MoCp2Cl2* on the clean face didn't stay as they were. The lowest of those became Mo(cyclo[CCHCHCHCH])CpCl* + Cl* + H*, 3.15 eV below the given state, which may be short-lived.", "On PET-MAD 28 of 64 starts of MoCp2Cl2* on the clean face broke up, so it may split as it lands. Its state is only the lowest that stayed whole."]}, "run_times": ["a search for a fragment's layers with the learned potential PET-MAD (233 atoms): 8,988 s on 16 vCPUs (AMD EPYC).", "anneals by molecular dynamics, and relaxations with a learned potential, and not DFT (142 atoms): 58 s on one shared H100.", "relaxations with a learned potential, and not DFT (142 atoms): 1 s on one shared H100.", "rev-vdW-DF2 relaxation of a slab in our DFT code, 4 runs (142 atoms): 191 to 238 s each on 16 vCPUs (AMD EPYC).", "rev-vdW-DF2 single point on a slab in our DFT code, with a search for lower electronic states, 2 runs (142 atoms): 90 to 806 s each on 16 vCPUs (AMD EPYC).", "a search for a fragment's poses with the learned potential PET-MAD (123 atoms): 696 s on 16 vCPUs (AMD EPYC).", "a search for a step's saddles with the learned potential PET-MAD, 2 runs (123 to 165 atoms): 2,118 to 3,122 s each on 16 vCPUs (AMD EPYC, Intel Xeon).", "a search for a fragment's poses among spectators with the learned potential PET-MAD (165 atoms): 1,153 s on 16 vCPUs (AMD EPYC).", "rev-vdW-DF2 search for a saddle and its ends in our DFT code, with the learned potential PET-MAD choosing the steps (165 atoms): 7,696 s on 16 vCPUs (AMD EPYC).", "a run of our DFT code that needed more memory, 5 runs (142 to 165 atoms): 304 to 2,167 s each on 16 vCPUs (AMD EPYC).", "rev-vdW-DF2 single point on a slab in our DFT code, with a search for lower electronic states, 2 runs (142 to 165 atoms): 314 to 542 s each on 32 vCPUs (AMD EPYC).", "r²SCAN+rVV10 single point on a slab in our DFT code, with a search for lower electronic states, 2 runs (142 to 165 atoms): 397 to 502 s each on 16 vCPUs (AMD EPYC).", "optB88-vdW single point on a slab in our DFT code, with a search for lower electronic states, 2 runs (142 to 165 atoms): 176 to 409 s each on 16 vCPUs (AMD EPYC, Intel Xeon).", "RPBE single point on a slab in our DFT code, with a search for lower electronic states, 2 runs (142 to 165 atoms): 120 to 272 s each on 16 vCPUs (AMD EPYC, Intel Xeon).", "rev-vdW-DF2 force constants of an adsorbate by finite differences in our DFT code, 4 runs (165 atoms): 1,109 to 2,685 s each on 32 vCPUs (AMD EPYC)."]}